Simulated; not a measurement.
{"formula": "InGa3P4", "space_group": "P-43m", "property": "point defect", "of": {"defect": "C on P's site"}, "method": {"name": "HSE06 supercell at one k-point, with the atoms held where r²SCAN left them after a search in PBEsol, and corrected for its size", "program": "VASP 6.6.1, with our DFT code for the band gap and the permittivities, and pydefect 0.10.1 for the correction", "known_error": "Only two deep acceptors' levels were checked, which were 0.06 and 0.13 eV deeper than measured."}, "notes": ["Charges from +1 to −1 were calculated, in a supercell of 48 atoms whose images lie 9.6 Å apart. There, at one mean-value k-point, away from Γ, VASP relaxed eight defect structures with PBEsol, and then, with r²SCAN, the best at each charge that the defect held. A relaxation stops, often at its first step in the second functional, once it is predicted to gain under 4 meV more in the first or 8 meV in the second, and that gain is counted. One that runs out of steps may have up to 50 meV left. The size correction (after Kumagai and Oba) uses a static permittivity of 11.9.", "Only the nearest neighbours are listed, so longer bonds may be left out.", "A shallow level's depth isn't the hybrid's own, since the model takes its mass and permittivity from the study in r²SCAN.", "The remaining notes are on the crystal's structure and ground state.", "The gap in r²SCAN is typically 20 to 30% too narrow, by our tests."], "caution": "Some of these results are doubtful; see the notes after them.", "structure": {"cell": {"a": 5.566}, "sites": [["In", "1a", 0, 0, 0], ["Ga", "3c", 0, 0.5, 0.5], ["P", "4e", 0.2602, 0.2602, 0.2602]], "relaxed_in": "r²SCAN", "starting_structure": "an ordered model of a disordered alloy, made by putting other elements into a structure from the Materials Project or the Crystallography Open Database and relaxing it with the learned potential PET-OMat"}, "values": {"host_band_gap_eV": 2.04, "stable_charges": [0, -1], "transition_levels": [{"charges": "0/-1", "above_valence_band_eV": 0.06, "below_conduction_band_eV": 1.99, "kind": "shallow acceptor"}]}, "ground_state": {"method": "r²SCAN", "program": "our DFT code", "energy_above_hull_meV_per_atom": 25, "magnetic_order": "none"}, "repeats": [{"of": "the study of a defect in HSE06", "report": ["Our DFT code repeated one HSE06 run for each charge that counts, on the structure that was picked from VASP's runs, with its own PAW files. Counting from the valence-band top, it has (0/−1) shallow, about 0.058 eV from the valence-band top by a hydrogen-like model (shallow, about 0.058 eV from the valence-band top by a hydrogen-like model). VASP's values are in brackets. Any hydrogen-like estimate comes from our DFT code's own mass. The gap, the step from the supercell's k-point to the true valence-band top and the permittivity weren't repeated. Our DFT code's orbitals weren't examined, so VASP's runs decide which states count. A shallow level is a hydrogen-like estimate, and the search for a deeper state wasn't repeated.", "VASP finds no donor level, and the states that our DFT code repeated give none.", "The repeat doesn't remove any doubt that the notes give."], "run_times": {"this_calculation": ["Our DFT code, HSE06 single point, 2 runs (48 atoms, 1 k-point): 32 s (charged cell) and 33 s on 16 vCPUs (AMD EPYC).", "pydefect, finite-size charge corrections: 2 s on 4 vCPUs (Intel Xeon).", "Our DFT code, r²SCAN single point with band energies (8 atoms, 108 k-points, bands at 26 k-points): 8 s on 4 vCPUs (AMD EPYC).", "Together these used 18 vCPU-minutes."]}}], "notes_on_the_results": {"notes": ["VASP then ran HSE06 on two of the defect's structures and on the perfect cell, with the atoms held. Those are the states that were stable in r²SCAN or might become so, and the hybrid hasn't tested any other charge. The valence-band top is the perfect cell's highest level, moved by r²SCAN's step from its k-point to the true top, and the gap of 2.0 eV is HSE06's by our DFT code.", "As the Fermi level rises through the gap, the defect's charge goes from 0 to −1. (0/−1) is shallow: no deeper state of its hole was found, and a hydrogen-like model with a calculated band mass of 0.6 free-electron masses binds it by roughly 0.058 eV. No positive state was found to be stable in the gap.", "Counting from the valence-band top, the study from r²SCAN's energies, in the same gap, has (0/−1) shallow, about 0.058 eV from the valence-band top by a hydrogen-like model.", "At a charge of −1, it has 3 Ga at 2.04 Å and 1 In at 2.21 Å, where P had 3 Ga at 2.38 Å and 1 In at 2.51 Å.", "In HSE06 some of the charge is in a band at a charge of 0, so that state is left out.", "These further numbers aren't settled. A state at a charge of 0 isn't counted, since some of the charge is in a band. If it is counted, then by HSE06's own states, at 0 and −1, (0/−1) lies 0.27 eV inside the valence band. The energy of so spread a hole depends on the cell. At its one k-point, the perfect crystal's highest filled level lies 0.63 eV below the valence-band top, and the hole gains up to 0.13 eV by exchange with itself."]}, "run_times": {"this_property": ["Our DFT code, r²SCAN single point (8 atoms, 54 k-points): 6 s on 4 vCPUs (AMD EPYC).", "Our DFT code, HSE06 single point with band energies (8 atoms, 54 k-points, bands at 1 k-point): 13 s on 16 vCPUs (AMD EPYC).", "Our DFT code, r²SCAN single point with band energies (8 atoms, 108 k-points, bands at 4 k-points): 6 s on 4 vCPUs (AMD EPYC).", "Our DFT code, r²SCAN DFPT Γ-point phonons, permittivity and Born charges with their ground state (8 atoms, 5×5×5 k-mesh, 7×7×7 k-mesh for the density and further k-points of its own for the field's response): 20 s on 16 vCPUs (AMD EPYC).", "pydefect, finite-size charge corrections, 8 runs: 2 s each on 4 vCPUs, summing to 16 s.", "Its runs, timed or not, include those on the perfect crystal, and the semilocal search for the defect's structures."]}}